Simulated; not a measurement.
{"formula": "Y2Co2Sn", "space_group": "C2/c", "property": "magnetocrystalline anisotropy and orbital moments", "method": {"name": "r²SCAN with spin–orbit coupling, in the projected form, by second variation, summed by tetrahedra, without the spins' canting", "program": "dft", "known_error": "On 20 ferromagnetic metals in our tests, given their measured structures and orders, it had the measured easy direction for 16 and the anisotropy constant within a factor of two for 10, but another order can reverse its sign. r²SCAN has no unique form for spins that can tilt. On 60 random magnets with small cells, in the DFT code but with smearing, older PAW data and coarser k-meshes, the spin–orbit part in its multicollinear form, which we trust less, differed from the projected form's by a median of 21%, and had the other sign for 6."}, "notes": ["The anisotropy is for 0 K, and includes the dipolar energy. We haven't tested the orbital moments against measurements.", "The remaining notes are on the crystal's structure and ground state.", "r²SCAN puts the magnetic metals Cr, Fe and Co too low in energy beside many of their compounds, so one that has been made can seem unstable, most of all where that element is among its competing phases.", "r²SCAN can give a metal moments that are too large, or that the real one lacks, and can choose the wrong order."], "values": {"anisotropy_constant_MJ_per_m3": 0.95, "anisotropy_energy_meV_per_magnetic_atom": 0.3, "easy_axis": "[1 0 0.18]", "hard_axis": "[0.08 0 1]", "direction_is_clear_of_the_k_point_error": true, "orbital_moments_μB": {"spins along [1 0 0.18]": {"Y": -0.004, "Co": 0.089}, "spins along b": {"Y": -0.002, "Co": 0.079}}}, "structure": {"cell": {"a": 9.717, "b": 5.559, "c": 7.734, "beta": 103.95}, "sites": [["Y", "8f", 0.1493, 0.1422, 0.1488], ["Co", "8f", 0.1517, 0.3489, 0.4996], ["Sn", "4e", 0, 0.6429, 0.25]], "relaxed_in": "r²SCAN", "starting_structure": "a calculated one from the Alexandria database"}, "ground_state": {"method": "r²SCAN", "program": "dft", "energy_above_hull_meV_per_atom": 136, "magnetic_order": "antiferromagnetic"}, "notes_on_the_results": {"notes": ["In the calculated order, spins are parallel out to 3.39 Å, and opposed in all of the Co–Co pairs at 4.22 Å and in all at 4.26 Å. The real crystal's pattern can be another.", "Spin–orbit coupling is added to the collinear state by second variation. In r²SCAN the spin moments within atomic spheres are Y ±0.10, Co ±1.49 μB.", "The easiest direction is [1 0 0.18]. Spins along b cost 0.299 meV per magnetic atom more, and along [0.08 0 1], the hardest, 0.423. The barrier between the first two is K = 0.95 MJ/m³, to within about 0.04 from the k-points and how they are summed.", "In meV per magnetic atom, the energy along b less that along [1 0 0.18] is made of +0.262 from spin–orbit coupling in second variation with smearing, +0.027 from removing the smearing and +0.010 from the dipolar fields between the atoms (without a sample's shape). Half the change in each element's spin–orbit energy is Y +0.010, Co +0.097, Sn +0.150. That splits what two elements cause together equally between them, and would add up to the first part if second order were exact.", "Orbital moments are means over a site's atoms, projected on orthogonalised (Löwdin) atomic orbitals, in second variation, and positive where parallel to the atom's spin.", "The dipolar part is summed over the spin density of the run without spin–orbit coupling. It leaves out each atom's field on itself, taking an atom to be all the points that lie nearest to it. With touching spheres as the atoms, it would be +0.012 meV per magnetic atom, in place of +0.010.", "In its projected form, r²SCAN sees the spin density only along the direction that is being tested, so a tilt of the spins away from that direction has no exchange field. Symmetry lets the spins cant when they lie along some of these directions. The projected form leaves out the energy of that canting, which can exceed the whole anisotropy, and reverse its sign.", "The finest k-mesh has 1,568 points. The directions' energies are summed on it by tetrahedra, which have no smearing but converge more slowly with the k-mesh. The density, the spin and orbital moments and the elements' shares have a Gaussian smearing of 0.1 eV. The PAW data and the cutoff, of 561 eV, are the defaults of the DFT code."]}, "run_times": {"this_property": ["r²SCAN single point (10 atoms, 196 k-points, spin-polarised): 89 s on 8 vCPUs (Intel Xeon).", "NumPy and SciPy, dipolar sum over the spin density: 12 s on 8 vCPUs (Intel Xeon).", "r²SCAN single point with force-theorem magnetic anisotropy, continued from the converged state (10 atoms, 196 k-points, 1,568-point k-mesh for the non-self-consistent bands, spin-polarised): 8.4 min on 8 vCPUs (Intel Xeon).", "Together these used 81 vCPU-minutes."]}}